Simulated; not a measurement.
{"reaction": "[Cu(C₂F₃O₂)(H₂O)₅]⁺ + e⁻ ⇌ [Cu(C₂F₃O₂)(H₂O)₃] + 2 H₂O", "what": "Reduction of Cu(II) with 1 × trifluoroacetate, at a net charge of +1, to Cu(I), with no proton", "ligand": {"name": "trifluoroacetate", "as_a_neutral_molecule": "C₂HF₃O₂", "SMILES_without_its_movable_protons,_and_with_its_donors_numbered": "[O-:1]C(C(F)(F)F)=[O:2]"}, "about": "An equilibrium in water at 25 °C and infinite dilution, of the sort that decides what wet etches, cleans and polishes dissolve and keep in solution. A complex here has one central atom, and is given in its lowest form found, with whatever number of bound waters that has. Ions and ligands are crossed to fill series, so many of these species would really precipitate, polymerise or react further, or form too slowly to be seen, and none of that is considered.", "series": ["Reduction of M(II) with 1 × trifluoroacetate, at a net charge of +1, to M(I), with no proton", "Reduction of Cu(II) with 1 × L, at a net charge of +1, to Cu(I), with no proton", "Reduction of Cu(II) with n × trifluoroacetate, at a net charge of +2 − n, to Cu(I), with no proton", "Reduction of Cu(II) with 1 × trifluoroacetate, at a net charge of q, to Cu(I), with no proton"], "method": {"solvent": "There are two models of the water, both inside a continuum. The fuller one gives each solute 12 explicit outer waters, beyond any that are bound to its centre. The other has no outer waters. The continuum has no hydrogen bonds, and hydrates small or highly charged ions too weakly, so without outer waters a reaction that neutralises charge is often too favourable by many powers of ten.", "structures": "The learned potential OrbMol-v2, with a cheap continuum and corrections from DFT, searched the number of bound waters, the donors, the protons' places, the shape and the conformation. The lowest forms were then relaxed in B3LYP-D4 by PySCF, in C-PCM water with SMD's radii, with def2-SVP on H to F, def2-TZVP on heavier atoms (less the main groups' f functions), and diffuse functions on N, chalcogens and halogens. They were ranked by their free energy in ωB97M-V, the main method, less 8 kJ/mol for each bound water, which is our estimate of its gain from outer waters. The lowest was given outer waters, as were any close second and any likely form with one or two more bound waters, which may last only among outer ones. The lowest of those was then taken, by that method and the potential's vibrations, or by DFT's own where those were in doubt. It's used in every method. The model with no outer waters uses the form from which that cluster was begun, which needn't be its own lowest. Except under its clusters, a species is described below as it is with no outer waters.", "outer_waters": "The learned potential searched about 250 arrangements of the outer waters on that form, and B3LYP-D4 relaxed the whole of the likeliest cluster in which the solute keeps its protons and ligands. Its vibrations are from one-sided differences of DFT's forces, less the potential's estimate of their anharmonic error. A solute X has the chemical potential of X(H₂O)₁₂, less that of (H₂O)₁₂ at a twelfth of the liquid's concentration. One minimum so stands for the liquid's many arrangements. Bound waters may come off as it relaxes, which leaves more than 12 outer ones, and those further ones are subtracted at water's own chemical potential. The solute's conformation isn't searched again among the waters, so it may keep an inner hydrogen bond that they would really open. A free ligand, or an ion with only water's ligands, usually has the mean of two or three independent searches. Any CCSD(T) value with outer waters is ωB97M-V's, plus what CCSD(T) changes in the reaction without them, in which each proton is for this counted as H₃O⁺ less H₂O. There is none if a species has another form among the waters.", "free_energies": "All methods share the terms for nuclear motion: a rigid rotor with B3LYP-D4's unscaled harmonic vibrations, from differences of its forces, with Grimme's free-rotor entropy for modes under about 100 cm⁻¹. Small imaginary wavenumbers, which waters' nearly free turns often give, count as real. The terms include the spin's multiplicity and the symmetry number, which for a complex and its clusters is that of its donors on the nearest ideal polyhedron, halved if it's chiral and its ligand isn't. A linear complex has the whole molecule's, if that is larger. Other forms, conformers and orbital degeneracy aren't counted. Solutes are at 1 mol/L, and water is the pure liquid.", "energies": "Final energies are single points by PySCF, in the def2-TZVPD basis with density fitting, in SMD's continuum of water at 25 °C, with SMD18's radii for Br and I and at least 2 Å for each metal. Elements past Kr have def2's scalar-relativistic core potentials, and there is no other relativity, no spin–orbit coupling and no counterpoise correction. The second continuum is C-PCM, with 1.2 times the van der Waals radii (1.32 Å for H, and at least 2.4 Å for metals) and no surface tensions. The values in a vacuum are on the same structures. There most ions with two or more negative charges don't bind their last electrons, which only the basis holds in. Open shells are unrestricted. Several fillings of the centre's open shell were tried where its levels lie close.", "water": "With outer waters, a water molecule's chemical potential is the step from (H₂O)₁₂ to (H₂O)₁₃, by the means of about 16 searches of each. Without them, it's that of one molecule in the continuum, at 55.34 mol/L.", "protons": "With outer waters, the proton's chemical potential is calculated, as the step from (H₂O)₁₂ to H⁺(H₂O)₁₂. Without them it isn't calculated: its hydration free energy is −1112.5 kJ/mol, which Tissandier and colleagues derived from measurements (as given by Kelly, Cramer and Truhlar, J. Phys. Chem. B 111, 408).", "electrons": "The electron is at the standard hydrogen electrode, with H₂ gas at 1 bar calculated in the same method.", "properties": "Charges, spins and Wiberg's bond orders are of ωB97M-V's orbitals in SMD, in intrinsic atomic orbitals that are built on the free atoms' Hartree–Fock orbitals. The frontier levels are that calculation's too, where the lowest empty one is often a diffuse state, and the dipole is about the centre of mass.", "tests": "Of 464 species that were searched again with twice the starts, 13 came out over 14 kJ/mol lower with outer waters, which is 2.5 powers of ten in a constant, and 13 as much higher. The largest fall was 25 kJ/mol. Of 925 searches of outer waters on ions that had several, 1 ended over 25 kJ/mol above their middle one, or the lower of two. Such a stray is left out, but wouldn't be noticed in a complex with a ligand, which nearly always has only one. In 189 reactions with no outer waters, ωB97M-V/def2-QZVPPD was 2.9 kJ/mol from the main method on average (4.2% of their free energies' mean size). In 189 reactions with no outer waters, ωB97M-V by Psi4 was 0.9 kJ/mol from the main method on average (1.3% of their free energies' mean size).", "runs": "The runs below include those on rival forms, whose warnings needn't apply to the forms that are used."}, "results": [{"model": "with 12 outer waters", "equation": "[Cu(C₂F₃O₂)(H₂O)₅]⁺ + e⁻ ⇌ [Cu(C₂F₃O₂)(H₂O)₃] + 2 H₂O", "known_error": "Against 76 potentials that were measured, or follow from measured constants, ωB97M-V's values with 12 outer waters were 0.20 V off on average (34% of their mean size), with a mean error of +0.12. The other methods' average misses were: PBE0-D3(BJ) 0.19, r²SCAN-D4 0.31, CCSD(T) 0.08 (on 12). Between like-charged cases that differ only in the ion or the ligand, the 104 changes were off by 35% of their measured mean size, and 96% of the 83 of 0.2 V or more had the right sign. Within one oxidation state, the 46 changes were off by 14% of their measured mean size, and 100% of the 35 of 0.2 V or more had the right sign. The check of ωB97M-V, whose marks were 0.3 V, 50% and 85%, was passed. For the 4 with this case's charges, the mean error was +0.19. For the 12 with this ion, the mean error was −0.09, with a standard deviation of 0.09. Too few have this ligand to give an error for those.", "scatter": "Independent searches of one solute's outer waters scatter by about 6 kJ/mol, which here is a standard deviation of about 0.08 in the value.", "standard potential against the hydrogen electrode, in V": {"ωB97M-V": 0.05, "PBE0-D3(BJ)": 0.25, "r²SCAN-D4": -0.09}, "agreement": "The 3 methods differ in sign, and span 0.34. They share the structures and the model of the water, whose errors aren't in that spread."}, {"model": "with no outer waters", "equation": "[Cu(C₂F₃O₂)(H₂O)₅]⁺ + e⁻ ⇌ [Cu(C₂F₃O₂)(H₂O)₃] + 2 H₂O", "known_error": "Against 76 potentials that were measured, or follow from measured constants, ωB97M-V's values with no outer waters were 0.47 V off on average (83% of their mean size), with a mean error of +0.43. The other methods' average misses were: PBE0-D3(BJ) 0.36, r²SCAN-D4 0.27, LC-ωPBE-D3(BJ) 0.44, CCSD(T) 0.29 (on 12). Between like-charged cases that differ only in the ion or the ligand, the 104 changes were off by 29% of their measured mean size, and 99% of the 83 of 0.2 V or more had the right sign. Within one oxidation state, the 46 changes were off by 18% of their measured mean size, and 100% of the 35 of 0.2 V or more had the right sign. The check of ωB97M-V, whose marks were 0.3 V, 50% and 85%, was missed. For the 4 with this case's charges, the mean error was +0.48. For the 12 with this ion, the mean error was +0.38, with a standard deviation of 0.18. Too few have this ligand to give an error for those.", "standard potential against the hydrogen electrode, in V": {"ωB97M-V": 0.52, "PBE0-D3(BJ)": 0.33, "r²SCAN-D4": 0.13, "LC-ωPBE-D3(BJ)": 0.58}, "agreement": "The 4 methods agree in sign, and span 0.45, or 87% of ωB97M-V's value. They share the structures and the model of the water, whose errors aren't in that spread.", "in_another_continuum": {"ωB97M-V in C-PCM": 0.61}}], "free_energy's_parts_kJ_per_mol, with H₂ as the reductant": {"ωB97M-V energy in a vacuum": 927.8, "ωB97M-V SMD solvation": 216.0, "the protons' cited hydration": -1112.5, "B3LYP-D4 nuclear motion, with spin and symmetry": -81.1, "total with no outer waters": -49.8, "ωB97M-V change to the model with outer waters": 44.5, "total with 12 outer waters": -5.3}, "species": [{"species": "[Cu(C₂F₃O₂)(H₂O)₅]⁺", "spin": "doublet", "spins_tried": ["doublet"], "ωB97M-V_⟨S²⟩": 0.751, "coordination_number": 6, "shape": "octahedral", "opposite_each_other": ["H₂O and H₂O", "H₂O and H₂O", "H₂O and carboxyl O of C₂F₃O₂"], "bonds_to_the_centre": [{"donor": "carboxyl O of C₂F₃O₂", "B3LYP-D4_lengths_Å": [1.986], "ωB97M-V_bond_orders": [0.22]}, {"donor": "H₂O", "B3LYP-D4_lengths_Å": [2.021, 2.036, 2.04, 2.33, 2.35], "ωB97M-V_bond_orders": [0.19, 0.17, 0.16, 0.07, 0.07]}], "ωB97M-V_charges_e": {"Cu": 1.46, "C₂F₃O₂": -0.77, "H₂O, on average": 0.06}, "ωB97M-V_spin_on_the_centre": 0.8, "most_positive_proton": {"on": "O", "ωB97M-V_charge_e": 0.44, "B3LYP-D4_bond_length_Å": 0.973}, "ωB97M-V_levels_eV": {"highest filled": -10.924, "lowest empty": -0.921}, "ωB97M-V_dipole_D": 22.35, "ωB97M-V_SMD_solvation_energy_kJ_per_mol": -381.4, "B3LYP-D4_zero_point_energy_kJ_per_mol": 392.5, "symmetry_number": 4, "searched": {"relaxations by the learned potential": 176, "constitutions ranked by DFT": 15, "forms that DFT began to relax": 9}, "other_forms": [{"form": "[Cu(C₂F₃O₂)(H₂O)₄]⁺", "spin": "doublet", "shape": "square pyramidal", "donors": {"carboxyl O of C₂F₃O₂": 1, "H₂O": 4}, "free_energy_above_it_with_no_outer_waters_kJ_per_mol": {"ωB97M-V": 1.7, "PBE0-D3(BJ)": -1.7, "r²SCAN-D4": 0.8, "LC-ωPBE-D3(BJ)": -4.5}}, {"form": "[Cu(C₂F₃O₂)(H₂O)₃]⁺", "spin": "doublet", "shape": "square planar", "donors": {"carboxyl O of C₂F₃O₂": 1, "H₂O": 3}, "free_energy_above_it_with_no_outer_waters_kJ_per_mol": {"ωB97M-V": 21.1, "PBE0-D3(BJ)": 15.3, "r²SCAN-D4": 21.2, "LC-ωPBE-D3(BJ)": 10.6}}], "B3LYP-D4_harmonic_wavenumbers_cm⁻¹": "15 22 25 30 61 64 76 85 87 101 110 113 123 152 154 160 174 177 202 219 260 266 271 300 325 364 370 379 399 401 432 489 493 516 517 611 641 645 657 722 794 833 936 1104 1153 1203 1464 1570 1573 1574 1577 1577 1694 3279 3732 3736 3763 3764 3780 3806 3812 3841 3842", "B3LYP-D4_atoms_Å": "Cu 0.000 0.000 0.000; O 1.686 0.035 -1.050; C 1.816 0.248 -2.289; C 3.293 0.083 -2.770; F 4.079 1.023 -2.210; F 3.407 0.194 -4.098; F 3.784 -1.118 -2.414; O 0.963 0.562 -3.124; O 1.132 -0.734 1.530; O 0.378 2.150 0.815; O -1.623 -0.145 1.220; O -1.114 0.797 -1.486; O -0.455 -2.177 -0.759; H 0.647 -1.322 2.133; H 1.896 -1.249 1.217; H 0.469 2.192 1.780; H -0.336 2.773 0.607; H -2.107 0.695 1.307; H -2.276 -0.788 0.893; H -1.900 0.264 -1.691; H -0.524 0.756 -2.286; H -0.737 -2.804 -0.074; H -1.164 -2.204 -1.421", "its_clusters_with_outer_waters": [{"hydrogen_bonds_given_to_the_outer_waters": 9, "hydrogen_bonds_taken_from_them": 5, "ωB97M-V_charge_on_them_e": 0.38, "B3LYP-D4_bonds_to_the_centre_Å": {"carboxyl O of C₂F₃O₂": [2.022], "H₂O": [1.996, 2.01, 2.053, 2.409, 2.423]}, "ωB97M-V_chemical_potential_less_that_with_no_outer_waters_kJ_per_mol": -12.7}], "the_first_cluster's_B3LYP-D4_atoms_Å": "Cu 0.000 0.000 0.000; O 1.828 -0.325 -0.801; C 2.181 -0.185 -1.998; C 3.638 -0.644 -2.319; F 4.220 -1.295 -1.306; F 4.405 0.424 -2.617; F 3.650 -1.459 -3.391; O 1.546 0.278 -2.959; O 0.700 -1.046 1.567; O 0.512 2.176 0.936; O -1.820 0.276 0.908; O -0.589 1.100 -1.558; O -0.806 -2.026 -1.022; H 0.097 -0.965 2.344; H 1.579 -0.663 1.888; H 0.638 2.123 1.912; H -0.347 2.621 0.796; H -2.093 1.225 0.766; H -2.513 -0.295 0.486; H -1.451 0.790 -1.937; H 0.089 0.933 -2.257; H -0.183 -2.717 -0.705; H -0.710 -1.952 -2.001; O -2.844 0.142 -2.739; H -3.207 -0.433 -2.031; H -2.230 -0.439 -3.246; O -2.227 2.874 0.447; H -2.653 2.925 -0.448; H -2.798 3.380 1.045; O 2.640 2.849 -0.610; H 1.838 2.681 -0.055; H 2.797 3.803 -0.548; O -3.426 2.828 -2.012; H -3.043 3.449 -2.650; H -3.239 1.939 -2.382; O 0.856 1.713 3.626; H 0.123 1.071 3.768; H 0.775 2.381 4.323; O 2.853 0.047 2.587; H 2.340 0.739 3.056; H 3.427 0.530 1.940; O -1.079 -0.246 3.484; H -1.615 -0.029 2.688; H -1.662 -0.714 4.100; O -3.342 -1.435 -0.499; H -3.987 -2.088 -0.188; H -2.489 -1.915 -0.660; O -0.738 -1.418 -3.694; H 0.072 -0.875 -3.702; H -0.644 -2.070 -4.428; O 4.449 1.337 0.772; H 5.072 1.932 1.214; H 3.847 1.930 0.254; O 1.073 -3.523 0.333; H 0.764 -4.272 0.864; H 1.014 -2.742 0.927; O -0.484 -3.238 -5.738; H -0.441 -4.156 -5.426; H -1.238 -3.225 -6.350"}, {"species": "[Cu(C₂F₃O₂)(H₂O)₃]", "spin": "singlet", "coordination_number": 4, "shape": "distorted tetrahedral", "bonds_to_the_centre": [{"donor": "carboxyl O of C₂F₃O₂", "B3LYP-D4_lengths_Å": [2.011], "ωB97M-V_bond_orders": [0.17]}, {"donor": "H₂O", "B3LYP-D4_lengths_Å": [2.083, 2.223, 2.307], "ωB97M-V_bond_orders": [0.13, 0.08, 0.07]}], "ωB97M-V_charges_e": {"Cu": 0.74, "C₂F₃O₂": -0.82, "H₂O, on average": 0.03}, "most_positive_proton": {"on": "O", "ωB97M-V_charge_e": 0.432, "B3LYP-D4_bond_length_Å": 0.971}, "ωB97M-V_levels_eV": {"highest filled": -8.28, "lowest empty": 0.523}, "ωB97M-V_dipole_D": 11.56, "ωB97M-V_SMD_solvation_energy_kJ_per_mol": -103.8, "B3LYP-D4_zero_point_energy_kJ_per_mol": 259.4, "symmetry_number": 3, "searched": {"relaxations by the learned potential": 176, "constitutions ranked by DFT": 13, "forms that DFT began to relax": 9}, "other_forms": [{"form": "[Cu(C₂F₃O₂)(H₂O)₂]", "spin": "singlet", "shape": "T-shaped", "donors": {"carboxyl O of C₂F₃O₂": 1, "H₂O": 2}, "free_energy_above_it_with_no_outer_waters_kJ_per_mol": {"ωB97M-V": -8.1, "PBE0-D3(BJ)": -9.1, "r²SCAN-D4": -6.7, "LC-ωPBE-D3(BJ)": -11.2}}, {"form": "[Cu(C₂F₃O₂)(H₂O)]", "spin": "singlet", "shape": "linear", "donors": {"carboxyl O of C₂F₃O₂": 1, "H₂O": 1}, "free_energy_above_it_with_no_outer_waters_kJ_per_mol": {"ωB97M-V": -14.1, "PBE0-D3(BJ)": -15.1, "r²SCAN-D4": -8.5, "LC-ωPBE-D3(BJ)": -20.5}}], "B3LYP-D4_harmonic_wavenumbers_cm⁻¹": "36i 31i 26 44 45 55 57 66 77 104 127 158 185 210 266 293 310 335 341 384 417 421 426 472 512 515 604 707 758 790 855 1093 1142 1202 1455 1578 1584 1585 1684 3416 3758 3761 3812 3830 3836", "B3LYP-D4_atoms_Å": "Cu 0.000 0.000 0.000; O -1.603 0.256 1.188; C -1.859 1.315 1.814; C -3.188 1.237 2.631; F -3.377 2.305 3.419; F -3.216 0.144 3.417; F -4.250 1.157 1.800; O -1.226 2.381 1.856; O -0.574 0.056 -2.147; O 1.609 -1.305 -0.221; O 0.941 2.097 0.198; H 1.766 2.064 0.706; H 1.981 -1.628 0.615; H 0.083 0.522 -2.689; H 2.360 -0.904 -0.689; H -1.398 0.546 -2.292; H 0.246 2.355 0.850", "forms_compared_with_outer_waters": {"about": "Each is from its own search, and as DFT left it. Their free energies are by ωB97M-V and the learned potential's vibrations, and are unsure by about 10 kJ/mol. ", "forms": [{"form": "[Cu(C₂F₃O₂)(H₂O)₃]", "spin": "singlet", "shape": "tetrahedral", "donors": {"carboxyl O of C₂F₃O₂": 1, "H₂O": 3}, "free_energy_kJ_per_mol": 0}, {"form": "[Cu(C₂F₃O₂)(H₂O)₂]", "spin": "singlet", "shape": "trigonal planar", "donors": {"carboxyl O of C₂F₃O₂": 1, "H₂O": 2}, "free_energy_kJ_per_mol": 5}]}, "its_clusters_with_outer_waters": [{"hydrogen_bonds_given_to_the_outer_waters": 4, "hydrogen_bonds_taken_from_them": 5, "ωB97M-V_charge_on_them_e": 0.05, "B3LYP-D4_bonds_to_the_centre_Å": {"carboxyl O of C₂F₃O₂": [2.032], "H₂O": [2.068, 2.252, 2.254]}, "ωB97M-V_chemical_potential_less_that_with_no_outer_waters_kJ_per_mol": 6.7}], "the_first_cluster's_B3LYP-D4_atoms_Å": "Cu 0.000 0.000 0.000; O -1.412 1.137 0.917; C -1.251 2.307 1.344; C -2.527 2.907 2.014; F -3.483 3.124 1.087; F -2.286 4.073 2.627; F -3.040 2.064 2.929; O -0.241 3.028 1.284; O -0.483 -0.121 -2.196; O 0.894 -1.861 0.128; O 1.673 1.511 -0.005; H 2.351 1.231 0.663; H 1.590 -1.888 0.844; H -0.492 0.744 -2.633; H 1.351 -1.987 -0.735; H -1.422 -0.470 -2.247; H 1.138 2.212 0.428; O 3.854 2.726 3.428; H 2.949 3.125 3.456; H 4.039 2.455 4.340; O -2.442 -3.825 -1.938; H -1.898 -3.848 -1.114; H -1.851 -4.140 -2.639; O -2.946 -1.110 -2.169; H -2.799 -2.084 -2.117; H -3.266 -0.852 -1.268; O 3.226 0.708 -2.168; H 2.821 -0.166 -2.356; H 2.616 1.112 -1.512; O 1.330 3.825 3.474; H 1.349 4.794 3.473; H 0.756 3.584 2.716; O -1.066 -3.702 0.431; H -0.315 -3.058 0.346; H -0.678 -4.517 0.783; O -3.184 -2.645 1.835; H -2.425 -3.065 1.362; H -3.904 -3.291 1.779; O 2.647 -1.799 2.131; H 3.370 -2.442 2.084; H 3.077 -0.910 2.027; O 5.378 0.578 -0.468; H 5.830 -0.275 -0.557; H 4.652 0.559 -1.143; O -3.717 -0.360 0.371; H -3.565 -1.174 0.907; H -2.978 0.234 0.618; O 1.735 -1.665 -2.473; H 0.883 -1.176 -2.586; H 1.764 -2.330 -3.176; O 3.637 0.662 1.660; H 4.371 0.668 0.999; H 3.805 1.384 2.316"}], "run_times": ["a search by a learned potential (OrbMol-v2, with a cheap continuum), with single points and forces by B3LYP-D4 in C-PCM water in PySCF, 2 runs (17 to 23 atoms): 465 to 738 s each on 8 vCPUs (AMD EPYC).", "relaxation of the likeliest forms by B3LYP-D4 in C-PCM water, in PySCF (23 atoms): 1,352 s on 16 vCPUs (Intel Xeon).", "a search by a learned potential (OrbMol-v2, with a cheap continuum), with single points by B3LYP-D4 in C-PCM water in PySCF (3 atoms): 18 s on 8 vCPUs (AMD EPYC).", "relaxation of the likeliest forms by B3LYP-D4 in C-PCM water, in PySCF (3 atoms): 17 s on 4 vCPUs (AMD EPYC).", "vibrations by B3LYP-D4 in C-PCM water, in PySCF, 3 runs (2 to 11 atoms): 5 to 267 s each on 4 vCPUs (AMD EPYC).", "def2-TZVPD single points in PySCF, in four functionals in SMD water, and in ωB97M-V also in C-PCM and a vacuum, 10 runs (2 to 23 atoms): 5 to 1,947 s each on 4 vCPUs (AMD EPYC, Intel Xeon).", "vibrations by B3LYP-D4 in C-PCM water, in PySCF, 5 runs (14 to 23 atoms): 267 to 1,086 s each on 16 vCPUs (AMD EPYC, Intel Xeon).", "a search of outer waters by a learned potential (OrbMol-v2, with a cheap continuum), 3 runs (50 to 59 atoms): 993 to 1,656 s each on 32 vCPUs (AMD EPYC).", "relaxation with outer waters by B3LYP-D4 in C-PCM water, in PySCF (59 atoms): 1,398 s on 32 vCPUs (AMD EPYC).", "vibrations with outer waters by B3LYP-D4 in C-PCM water, in PySCF, 7 runs (53 to 59 atoms): 2,126 to 2,954 s each on 32 vCPUs (AMD EPYC, Intel Xeon).", "def2-TZVPD single points in PySCF, in three functionals in SMD water, 2 runs (53 to 59 atoms): 920 to 1,670 s each on 32 vCPUs (AMD EPYC, Intel Xeon).", "relaxation of the likeliest forms by B3LYP-D4 in C-PCM water, in PySCF (17 atoms): 843 s on 8 vCPUs (AMD EPYC).", "relaxation with outer waters by B3LYP-D4 in C-PCM water, in PySCF, 2 runs (50 to 53 atoms): 674 to 1,249 s each on 16 vCPUs (AMD EPYC).", "def2-TZVPD single points in PySCF, in three functionals in SMD water (50 atoms): 1,231 s on 16 vCPUs (AMD EPYC).", "relaxation by B3LYP-D4 in C-PCM water, in PySCF (2 atoms): 17 s on 4 vCPUs (AMD EPYC)."]}